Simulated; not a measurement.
{"formula": "Cs2TlVI6", "space_group": "C2/m", "property": "band gap", "method": {"name": "HSE06, without phonons or spin–orbit coupling, but for the values that name the coupling", "program": "dft", "known_error": "In our tests on 44 magnetic insulators of 3d metals, HSE06 missed the measured gap, mostly an edge of absorption, by 0.7 eV on average, and was usually too wide."}, "notes": ["Whether the gap is direct is judged in the zone of the magnetic cell, which is twice as large as the crystal's primitive cell and folds its bands.", "HSE06 can hold up moments and open a false gap in a compound that is really a metal, as many with one d electron or a mixed valence are.", "That is with the moments along c, and is only an estimate, since a magnet's band edges may be other states in the two methods.", "The remaining notes are on the crystal's structure and ground state.", "r²SCAN+U+rVV10 can choose the wrong magnetic order, or give one to a crystal that really has none.", "With a U, an order of the d orbitals can distort a crystal far more than it really does."], "caution": "The crystal's structure or ground state is in some doubt; see the notes after the results.", "values": {"band_gap_eV": 1.86, "gap_type": "direct", "least_direct_gap_eV": 1.86, "band_gap_with_spin_orbit_eV": 1.73, "sizes_of_the_largest_moments_within_atomic_spheres_μB": {"V": 1.99}}, "structure": {"cell": {"a": 14.587, "b": 8.345, "c": 8.747, "beta": 125.03}, "sites": [["Cs", "4i", 0.2492, 0, 0.7496], ["Tl", "2a", 0, 0, 0], ["V", "2d", 0, 0.5, 0.5], ["I", "4i", 0.2727, 0, 0.2133], ["I", "8j", 0.0334, 0.2642, 0.311]], "relaxed_in": "r²SCAN+U+rVV10 (U = 1 eV on V)", "starting_structure": "a calculated one from the Alexandria database"}, "ground_state": {"method": "r²SCAN+U+rVV10", "program": "dft", "energy_above_hull_meV_per_atom": 38, "band_gap_eV": 1.06, "band_gap_with_spin_orbit_eV": 0.93, "magnetic_order": "antiferromagnetic"}, "notes_on_the_results": {"notes": ["The gap with spin–orbit coupling is HSE06's, less the 0.13 eV that the coupling takes from the gap in r²SCAN+U+rVV10 on this structure.", "The remaining notes are on the crystal's structure and ground state.", "The crystal's relaxation began in space group Fm-3m with 10 atoms in the primitive cell, and didn't keep that symmetry.", "The ground state's band edges weren't searched for again with spin–orbit coupling, so its gap with that may be too wide."]}, "run_times": {"this_property": ["HSE06 single point with band energies (20 atoms, 15 k-points, bands at 7 k-points, spin-polarised): 3.0 min on 32 vCPUs (Intel Xeon)."]}}